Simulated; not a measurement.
{"formula": "Cs2SrBrCl3", "space_group": "Immm", "property": "band gap", "method": {"name": "HSE06, without phonons or spin–orbit coupling, but for the values that name the coupling", "program": "dft"}, "notes": ["Coordinates of k are in the reciprocal axes of the conventional cell."], "structure": {"cell": {"a": 5.597, "b": 5.846, "c": 17.322}, "sites": [["Cs", "4i", 0, 0, 0.3571], ["Sr", "2a", 0, 0, 0], ["Br", "2d", 0.5, 0, 0.5], ["Cl", "2b", 0, 0.5, 0.5], ["Cl", "4i", 0, 0, 0.1641]], "relaxed_in": "r²SCAN+rVV10", "starting_structure": "a calculated one from the Alexandria database"}, "values": {"band_gap_eV": 6.01, "gap_type": "indirect", "valence_top_at": "zone-boundary point k = (0.5, 0.5, 0)", "conduction_bottom_at": "Γ", "least_direct_gap_eV": 6.11, "least_direct_gap_at": "Γ", "band_gap_with_spin_orbit_eV": 5.99}, "ground_state": {"method": "r²SCAN+rVV10", "program": "dft", "energy_above_hull_meV_per_atom": 75, "band_gap_eV": 5.29, "magnetic_order": "none"}, "notes_on_the_results": {"notes": ["The gap with spin–orbit coupling is HSE06's, less the 0.02 eV that the coupling takes from the gap in r²SCAN on this structure."], "on_the_method": {"known_error": "In our tests on 19 halides to which it gave over 6 eV, HSE06 was 2 eV narrower than the measured gap on average."}}, "run_times": {"this_property": ["HSE06 single point with band energies (7 atoms, 32 k-points, bands at 4 k-points): 14 s on 16 vCPUs (Intel Xeon).", "r²SCAN single point, 2 runs (7 atoms): 10 s (32 k-points) and 11 s (147 k-points) on 4 vCPUs (Intel Xeon).", "r²SCAN single point with band energies, 2 runs (7 atoms, 32 k-points): 8 s (bands at 33 k-points) and 17 s (bands at 61 k-points) on 4 vCPUs (Intel Xeon).", "r²SCAN+SOC single point with band energies (7 atoms, 32 k-points, with a search for the band edges over many further k-points): 20 s on 16 vCPUs (Intel Xeon).", "Together these used 12 vCPU-minutes.", "Of these, the runs added for a study of the band edges with spin–orbit coupling (methods run: r²SCAN, r²SCAN+SOC) used 8.4 vCPU-minutes.", "A calculation may also rest on runs that weren't added for it."]}}